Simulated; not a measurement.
{"film": "amorphous In–Ga oxide (In:Ga = 1:5)", "defect": "a proton", "series": "Protons in whole cells of amorphous In–Ga–Zn oxides, from film to film", "method": "Plane-wave PAW DFT in our DFT code, at the one k-point (¼, ¼, ¼) and at the film's own fixed lattice. r²SCAN found the structures, with the middle of a smooth cutoff at 330 eV in the searches and then at 540 eV. HSE06, DD-PBE0 and HISS are single points at those structures, at 510 eV. DD-PBE0 has 1/ε∞ = 0.298 of exact exchange, by the film's calculated ε∞, and HISS is a double range-separated hybrid. An even number of electrons was relaxed without spin, and then tested for a lower magnetic state in r²SCAN, but not in the hybrids. \"HSE06, relaxed\" has each structure converged again in HSE06. The search alone was at the k-point (½, ½, ½). A site is named by the metals about its O in the perfect film. The proton was relaxed from three starts on every O, and from more on the lower ones, with no anneal of the film. The hydride was relaxed in holes throughout the cell, and again about the lowest. A minimum or a hop wasn't kept if its atoms that move over 0.5 Å are 20 or more, and form a chain across the cell, and so join their own images. A glass can relax for good when it's disturbed. So at low or limiting minima the defect was undone and the film relaxed, and any gain of over 0.05 eV was added back there, and at each minimum that is nearer to that film than to the first. That test can miss a gain, so a low site may still owe some of its depth to one. It can also find a gain that a form hadn't taken, which puts that form too high. At −1, H was also searched throughout the cell as a hydroxyl beside two electrons that metals trap, mostly by drawing two metals together as the O between them made way. That search was at (¼, ¼, ¼), and passed over any form whose undoing left the glass itself lower. Each such form has its own correction for images. It had no hops, so how fast it arises is unknown. The table's energies are r²SCAN single points at 540 eV on the search's structures. An O's lowest minimum may also be one that the search for hops came upon, and the low sites were searched hardest. The cell's lowest were relaxed again at 540 eV. A linear fit of ours, of the hybrids' energies to interatomic distances, then picked any further minima of charge +1 that a hybrid might put under the lowest, and up to three of those were converged too. One was passed over if it lay in another relaxed film, or if its own or a neighbour's undoing showed a gain in r²SCAN, or by that fit one of over half its depth in a hybrid. No value is the fit's. A formation energy has the Fermi level at the same method's conduction edge, with the atoms at rest, counts O from ½O₂ and H from ½H₂, and has Kumagai and Oba's correction for a charge's images, as the mean over the cell's converged structures at that charge. The level is the Fermi level at which the lowest forms that were found at the two charges tie, wherever they lie in the cell. It's counted from that edge, so one in the gap is negative. Lengths, charges and harmonic wavenumbers are r²SCAN's. In, Ga and Zn count as bonded to O within 2.65, 2.35 and 2.5 Å, and to H within 2.45, 2.2 and 2.25. A bond to O is broken or made if it passes that by 0.15 Å on both sides.", "film's_making": "The film is modelled by 8 cubic, periodic and stoichiometric cells of 180 atoms, with no surface and no hydrogen of their own. A learned potential cooled each from a melt, at 10 K/ps from 1,900 to 700 K, at no pressure. r²SCAN relaxed the cells to zero pressure, though a cube keeps a shear stress of about 1 GPa, and aged them: it put a vacancy (neutral, and +2) or a proton at each O, or a hydride beside each metal atom, relaxed, undid that and relaxed again, and kept any form that was over 0.04 eV lower with no O–O or metal–metal bond. A wider search can still find lower ones. A sputtered or ALD film isn't made so, and its structure may differ.", "known_errors": "In six cells of different compositions, r²SCAN's search for the proton went on with more starts at every O and about 70% more hops, which lowered the lowest site in one, by 0.06 eV. An anneal by a learned potential, of 32 ps at up to 900 K, then led to a deeper site in two, by 0.12 and 0.18 eV (9 and 15% of the long-range barrier), or in all six, by up to 0.5, if changes that span the cell count. None of those cells was of lowered density. Some of a site's depth in a hybrid may be a gain of the film's that r²SCAN lacks. The remaining tests were of defects at single sites in such films. Forms in five compositions were relaxed again in cells eight times as large, in r²SCAN at the lower cutoff and with no new search. Some bare vacancies then gave their electrons to the band, and fell by 0.4 to 1.5 eV (30% of r²SCAN's gap or more), so the small cell can hold forms that a film wouldn't. They were all three neutral ones whose filled level lay within 0.3 eV of the conduction edge, three of 13 from there to 0.7, and seven of nine at +1 within 0.6, but none of 13 deeper forms. With electrons kept at the defect, 39 levels moved by 0.05 eV (root mean square; 4% of that gap), and 81 formation energies by 0.06, but 20 others, in which more than five atoms move over 0.5 Å, by 0.18 (15%). At the same structures, 16 r²SCAN levels differed in VASP by 0.04 eV, and 40 formation energies by 0.07 (root mean squares; 3 and 5% of the gap). From each method's conduction edge, 29 levels lay on average 0.57 eV higher in r²SCAN than in the RPA with G₀W₀'s edge, and 0.40 higher in HSE06 (19 and 14% of G₀W₀'s gap). DD-PBE0's and HISS's differed from the RPA's by 2 and 5% of it (root mean squares), though their gaps are 17% wider. Those tests were made before the hydroxyl was searched at −1. With about twice the starts its energy stayed within 0.05 eV at 17 of 24 sites, fell at six, by up to 0.3 eV (about 25% of r²SCAN's gap), and rose at one, by 0.4. A site then also starts from the whole cell's other minima, which lowered about one in eight, by a median of 0.3 eV and up to 1.2. Others may be missed by as much. In cells eight times as large, 20 forms with two electrons trapped beside one H were relaxed again too. Five of the nine whose filled level lay over r²SCAN's conduction edge or within 0.3 eV of it gave them to the band, but none of 11 deeper ones. With their electrons kept, their levels moved by 0.05 eV (root mean square; 3% of r²SCAN's gap). With the hydroxyl, 13 r²SCAN levels differed in VASP by 0.02 eV (2% of the gap), and 11 lay on average 0.57 eV over the RPA's, HSE06's 0.36 over, DD-PBE0's 0.04 under and HISS's 0.06 over (19, 12, 1 and 2% of G₀W₀'s gap). The correction for images puts its whole charge at the H, which by a model of two point charges lowers its level by about 0.02 eV.", "lab_check": "We found no measured thermodynamic level or formation energy of this defect in an amorphous film, so those and their trends with composition are unchecked. r²SCAN and HSE06 make H a shallow donor in crystalline ZnO, In₂O₃ and β-Ga₂O₃, as H or muonium is observed to be, while DD-PBE0 and HISS put its (+1/−1) level 0.3 eV under β-Ga₂O₃'s conduction edge. In dense amorphous InGaZnO₄ each method makes the lowest H⁺ stabler than the lowest H⁻ up to the conduction edge, in all eight cells, and in HSE06 no neutral atom was stable at any of 58 sites, as measured carriers and muons imply. A hydroxyl beside two trapped electrons, which was searched after that check, is stabler than the cell's lowest H⁺ at the edge in one of them in DD-PBE0 and HISS, and in none in r²SCAN or HSE06. With no bar set, H⁻'s filled level there (at the 50 or so sites where it stood out from the valence band) was on average 27% shallower in HSE06 than a measured state that grows with H but may be OH's, and 3 to 6% deeper in HISS and DD-PBE0. Five of hydrogen's harmonic wavenumbers in crystalline ZnO and In₂O₃ were 5.3% from measured ones in r²SCAN (root mean square, with the stretches' anharmonicity taken out), which just misses our bar of 5%. HSE06's gap of amorphous InGaZnO₄ is 21% under measured ones, and DD-PBE0's and HISS's are 8 to 9% over.", "cell": {"name": "cell 7", "atoms": "In12 Ga60 O108", "side_Å": 12.94, "film's_density_g/cm³": 5.5, "defects_per_cm³": "5e+20"}, "table_in_r²SCAN": {"columns": "the O and its metals; and at its lowest minimum, H's distances to that O and to the next in Å, the furthest move of an atom of the film in Å, and the energy. Energies are in eV, over the table's lowest.", "rows": ["72 InGa2 0.982 1.76 0.8 0.11", "73 InGa3 0.974 2.01 0.5 0.83", "74 Ga3 1.017 1.53 1.0 0.60", "75 Ga3 0.978 2.23 0.3 1.12", "76 Ga3 1.035 1.48 0.5 0.57", "77 Ga3 0.996 1.70 0.6 1.13", "78 Ga3 0.983 1.83 0.4 0.84", "79 InGa3 0.975 2.24 0.6 0.28", "80 Ga3 0.990 1.75 0.3 0.63", "81 Ga3 0.984 1.83 1.3 1.51", "82 In2Ga 0.973 2.02 0.4 1.21", "83 InGa2 0.994 1.64 0.4 0.63", "84 InGa3 0.980 2.21 0.4 1.70", "85 InGa2 1.015 1.54 0.9 1.25", "86 In2Ga2 0.973 2.08 1.2 1.32", "87 InGa2 0.971 2.48 0.3 1.20", "89 Ga3 0.983 1.97 0.4 1.02", "90 Ga3 0.970 2.67 0.5 0.73", "91 Ga3 0.979 2.21 0.7 1.04", "92 Ga3 0.977 2.42 0.2 1.70", "93 InGa2 1.004 1.65 1.1 0.98", "94 Ga3 0.971 2.18 0.4 0.77", "95 Ga3 1.008 1.65 0.3 1.33", "96 Ga3 0.977 2.00 0.2 0.76", "97 Ga3 0.987 1.81 0.6 1.26", "98 Ga3 1.000 1.75 0.6 1.01", "99 InGa2 0.976 2.20 0.2 0.92", "100 Ga3 0.968 2.31 0.7 0.91", "101 InGa2 0.983 2.08 0.5 1.04", "102 Ga3 0.993 1.62 0.2 0.48", "103 In2Ga 0.971 2.19 0.3 0.63", "104 Ga3 0.970 2.35 0.7 1.47", "105 Ga3 0.972 2.39 0.2 1.05", "106 Ga3 1.033 1.55 0.3 0.88", "107 InGa2 0.967 2.40 1.1 1.01", "108 InGa2 0.992 1.84 0.4 1.23", "109 In2Ga 1.014 1.77 1.2 1.06", "110 Ga3 0.971 2.56 0.3 0.82", "111 Ga3 0.989 1.78 0.9 1.09", "112 InGa2 0.976 2.07 1.1 0.44", "113 Ga3 1.041 1.47 0.8 1.10", "114 InGa2 1.035 1.54 0.3 1.50", "115 Ga3 0.986 1.75 0.4 0.88", "116 In3Ga 0.984 2.23 0.7 1.94", "117 Ga3 0.978 1.83 0.6 0.49", "118 InGa2 0.979 1.72 1.1 0.87", "119 Ga3 0.986 1.85 0.3 0.85", "120 Ga3 0.981 1.79 1.0 0.84", "121 InGa2 0.976 2.06 0.4 0.51", "122 Ga3 0.976 2.01 0.2 1.02", "123 In2Ga2 1.020 1.49 0.5 0.79", "124 Ga4 0.971 2.11 1.0 0.50", "125 Ga3 1.023 1.52 0.4 0.91", "126 Ga3 1.003 1.54 0.4 0.75", "127 Ga4 1.072 1.38 0.6 0.60", "128 In2Ga2 0.971 1.89 0.9 1.32", "129 InGa2 0.978 2.25 0.2 1.23", "130 Ga3 0.973 2.09 0.5 1.16", "131 Ga3 0.977 2.37 0.3 0.86", "132 InGa2 0.987 1.81 1.2 0.70", "133 Ga3 0.969 2.24 0.3 1.08", "134 Ga3 0.978 1.70 0.5 1.12", "135 InGa2 0.999 1.92 0.5 1.17", "136 InGa2 1.009 1.55 1.6 0.00", "137 Ga3 0.992 1.67 0.5 1.16", "138 In2Ga2 0.976 2.06 0.5 0.61", "139 InGa2 1.018 1.52 0.5 0.83", "140 Ga3 0.979 2.34 0.3 0.90", "141 InGa2 0.978 2.11 0.2 1.02", "142 Ga3 0.992 1.77 0.4 1.38", "143 Ga3 0.978 2.21 0.2 1.04", "144 Ga3 0.977 1.94 1.0 0.77", "145 Ga3 0.978 1.97 0.4 0.41", "146 Ga3 0.974 2.10 0.4 1.11", "147 InGa2 0.985 2.00 1.0 1.01", "148 Ga4 1.013 1.54 0.8 1.36", "149 Ga3 0.970 2.54 0.8 1.17", "150 In3Ga 0.974 2.09 0.5 1.40", "151 Ga3 0.984 1.69 0.5 0.64", "152 InGa2 0.985 1.84 0.5 0.74", "153 Ga3 1.008 1.57 0.3 1.29", "154 Ga3 1.012 1.56 0.3 0.86", "155 InGa2 1.008 1.73 0.4 0.75", "156 Ga4 0.972 2.16 0.7 0.69", "157 Ga3 1.016 1.60 0.4 1.01", "158 InGa3 0.973 2.37 0.6 1.16", "159 In2Ga2 1.002 1.63 0.6 1.15", "160 Ga3 1.018 1.55 0.3 0.89", "161 Ga3 1.016 1.50 0.2 1.25", "162 InGa2 0.974 2.26 0.2 0.56", "163 InGa3 1.039 1.49 0.7 1.51", "164 In2Ga 0.980 1.73 0.2 0.51", "165 InGa2 0.997 1.74 0.4 1.07", "166 InGa2 0.974 2.33 0.3 0.92", "167 In2Ga 0.972 2.16 0.4 0.93", "168 InGa3 0.975 1.97 0.7 0.71", "169 InGa3 0.983 1.76 0.8 0.92", "170 InGa2 0.985 1.83 0.9 1.36", "171 Ga3 0.991 1.75 0.4 1.61", "172 InGa2 0.973 1.97 0.7 0.16", "173 InGa2 0.977 2.40 0.3 1.33", "174 Ga3 1.002 1.71 0.2 0.88", "175 In2Ga 0.975 1.97 1.4 0.44", "176 Ga3 0.964 2.09 1.6 0.64", "177 Ga3 0.974 2.09 0.6 0.89", "178 InGa3 0.992 1.83 0.5 1.59", "179 Ga3 0.981 1.86 0.5 0.87"], "mean_eV": 0.96, "standard_deviation_eV": 0.35, "mean_by_metals_eV": {"Ga4": "0.79 at 4 sites", "In2Ga": "0.80 at 6 sites", "InGa2": "0.88 at 28 sites", "Ga3": "0.97 at 54 sites", "In2Ga2": "1.04 at 5 sites", "InGa3": "1.09 at 8 sites"}}, "O_on_which_no_minimum_was_kept": {"Ga3": 1}, "cell's_gap_eV": {"r²SCAN": 2.04, "HSE06": 3.14, "DD-PBE0": 4.32, "HISS": 4.13, "HSE06, relaxed": 3.17}, "lowest_at_charge_+1": [{"site": "O 136 (InGa2)", "its_metals_in_the_perfect_film_(and_how_many_O_each_has)": "Ga at 1.98 Å (5 O), Ga at 1.99 Å (5 O), In at 2.08 Å (4 O)", "hydrogen_is": "a hydroxyl", "hydrogen": [{"nearest_O_Å": 1.009, "next_O_Å": 1.54, "between_those_O_Å": 2.54, "nearest_O's_metals": "Ga at 1.88 Å (4 O), In at 2.15 Å (5 O)", "Bader_charge_e": 0.64}], "H's_wavenumbers_cm⁻¹": [2824, 1286, 970], "film's_change": {"furthest_move": "O by 1.64 Å", "move_over_0.5_Å": "1 O, 1 Ga and 1 In", "bonds_broken": "1 In–O and 4 Ga–O", "bonds_made": "1 In–O and 1 Ga–O"}, "atoms_within_3.5_Å_xyz": "H 0.00 0.00 0.00; O -0.07 0.99 -0.18; O 0.28 -1.45 0.47; Ga -0.57 1.36 -1.95; Ga 2.16 -1.15 0.89; In -0.58 1.97 1.66; O -1.64 0.31 2.15; O 2.49 -0.86 -1.04; Ga -0.55 -2.79 -0.48; In -0.70 -1.48 2.41; O -1.36 -0.06 -2.84; O 1.15 1.69 -2.54; O 1.53 -1.04 2.69; Ga 2.60 0.71 -1.97; O 1.18 1.62 2.79", "formation_energy_eV": {"r²SCAN": -0.81, "HSE06": -0.67, "DD-PBE0": -0.22, "HISS": -0.47, "HSE06, relaxed": -0.63}, "notes": ["This site came from another search of the cell, and was added once this one had ended. No hop from it or form at −1 about it was tried here, so the long-range barrier and D hold only once it's in equilibrium with the other sites. The lowest way out of it that a search at a single site found was 0.72 eV high in r²SCAN."]}, {"site": "O 72 (InGa2)", "its_metals_in_the_perfect_film_(and_how_many_O_each_has)": "Ga at 1.83 Å (5 O), Ga at 1.96 Å (5 O), In at 2.13 Å (6 O)", "hydrogen_is": "a hydroxyl", "hydrogen": [{"nearest_O_Å": 0.982, "next_O_Å": 1.76, "between_those_O_Å": 2.7, "nearest_O's_metals": "Ga at 1.86 Å (5 O), In at 2.25 Å (6 O)", "Bader_charge_e": 0.62}], "H's_wavenumbers_cm⁻¹": [3370, 1044, 872], "film's_change": {"furthest_move": "O by 0.83 Å", "move_over_0.5_Å": "1 O", "bonds_broken": "2 Ga–O"}, "atoms_within_3.5_Å_xyz": "H 0.00 0.00 0.00; O -0.86 -0.26 0.39; O 1.70 -0.06 -0.44; Ga -1.19 -2.00 -0.19; Ga 2.07 -0.28 1.39; O 0.08 -2.07 -1.61; O 0.98 2.38 0.49; Ga 1.81 1.69 -1.17; O 0.85 -0.33 2.72; In -1.30 -0.57 2.58; In 2.05 -2.16 -0.96; In -0.68 2.62 1.72; O 0.51 2.51 -2.24; O -2.03 1.36 2.47", "formation_energy_eV": {"r²SCAN": -0.7, "HSE06": -0.56, "DD-PBE0": -0.11, "HISS": -0.32, "HSE06, relaxed": -0.53}}], "lowest_H⁻_at_charge_−1,_from_149_starts": [{"hydrogen_is": "H on metal", "hydrogen": [{"nearest_O_Å": 2.468, "its_metals": "In at 1.90 Å (4 O), In at 2.11 Å (5 O)", "Bader_charge_e": -0.45}], "H's_wavenumbers_cm⁻¹": [1193, 1008, 610], "film's_change": {"furthest_move": "O by 0.69 Å", "move_over_0.5_Å": "1 O and 1 Ga", "bonds_broken": "1 Ga–O", "bonds_made": "1 Ga–O"}, "atoms_within_3.5_Å_xyz": "H 0.00 0.00 0.00; In -1.59 0.84 -0.62; In 1.03 -0.98 -1.56; O -0.44 0.21 -2.42; O -2.02 1.02 1.40; O -0.16 -2.64 -0.89; O 1.24 2.60 0.05; O -0.03 -0.79 2.82; Ga 2.57 1.39 -0.31; O 2.75 0.14 1.06; Ga -1.86 -0.53 2.41; O 2.27 0.77 -1.95; O 2.74 -1.86 -0.74; O -2.86 -0.25 -1.88", "formation_energy_eV": {"r²SCAN": 0.57, "HSE06": 0.43, "DD-PBE0": -0.07, "HISS": 0.07, "HSE06, relaxed": 0.39}}, {"hydrogen_is": "H on metal", "hydrogen": [{"nearest_O_Å": 2.608, "its_metals": "Ga at 1.62 Å (3 O), In at 2.02 Å (4 O)", "Bader_charge_e": -0.44}], "H's_wavenumbers_cm⁻¹": [1728, 933, 677], "film's_change": {"furthest_move": "Ga by 1.05 Å", "move_over_0.5_Å": "1 Ga", "bonds_broken": "1 Ga–O"}, "atoms_within_3.5_Å_xyz": "H 0.00 0.00 0.00; Ga 0.11 0.58 -1.51; In 0.65 0.94 1.67; O -0.94 2.10 -1.23; O 2.43 0.91 0.54; O 1.18 -2.14 1.02; O -0.70 -0.72 -2.54; O -0.66 -0.29 2.64; O -2.79 0.17 -0.50; O 1.82 0.91 -2.07; In -2.42 -1.56 -1.68; O 0.79 3.01 1.37; Ga 3.27 0.17 -1.06; Ga 0.33 -3.48 0.09", "formation_energy_eV": {"r²SCAN": 0.64, "HSE06": 0.47, "DD-PBE0": -0.05, "HISS": 0.03, "HSE06, relaxed": 0.43}}], "level_(+1/−1)_with_H⁻_alone_at_−1,_from_the_conduction_edge_eV": {"r²SCAN": 0.69, "HSE06": 0.55, "DD-PBE0": 0.07, "HISS": 0.25, "HSE06, relaxed": 0.51}, "methods_agree_on_its_sign": true, "lowest_hydroxyls_beside_two_trapped_electrons_at_charge_−1,_from_368_starts": [{"hydrogen_is": "a hydroxyl", "hydrogen": [{"nearest_O_Å": 0.974, "next_O_Å": 1.99, "between_those_O_Å": 2.96, "nearest_O's_metals": "In at 2.13 Å (5 O), In at 2.23 Å (5 O)", "Bader_charge_e": 0.6}], "trapped_electrons": {"of_the_highest_filled_level": "Ga with 3 O has 19% (and gains 0.61 e), In with 5 O has 18% (and gains 0.48 e)", "closest_of_those_metals": "Ga–In at 2.59 Å, against 3.03 in the perfect film"}, "H's_wavenumbers_cm⁻¹": [3563, 966, 691], "film's_change": {"furthest_move": "O by 1.82 Å", "move_over_0.5_Å": "2 O", "bonds_broken": "1 Ga–O"}, "atoms_within_3.5_Å_xyz": "H 0.00 0.00 0.00; O 0.01 0.38 -0.90; O -0.28 -0.57 1.89; O 2.50 0.29 0.27; O -2.29 1.22 0.55; In -1.85 1.24 -1.48; Ga -2.16 -0.33 1.57; Ga 2.15 1.48 -1.10; In 0.64 -0.84 -2.66; Ga 0.59 0.82 2.80; O -0.44 -2.48 -1.76; O 1.44 -2.65 0.68; O 1.07 2.90 -0.71; Ga 2.85 -1.55 0.18; Ga 0.27 -2.38 2.20; O 2.38 -1.63 -1.65; O -0.04 2.51 2.22", "formation_energy_eV": {"r²SCAN": 0.39, "HSE06": 0.19, "DD-PBE0": -0.25, "HISS": 0.0, "HSE06, relaxed": 0.15}, "notes": ["The film doesn't go back once this form is undone, but in r²SCAN stays 0.18 eV over where it began, which could hide a gain of its own."]}, {"hydrogen_is": "a hydroxyl", "hydrogen": [{"nearest_O_Å": 0.989, "next_O_Å": 1.83, "between_those_O_Å": 2.81, "nearest_O's_metals": "Ga at 1.91 Å (5 O), Ga at 1.95 Å (5 O)", "Bader_charge_e": 0.62}], "trapped_electrons": {"of_the_highest_filled_level": "In with 4 O has 29% (and gains 0.72 e)"}, "H's_wavenumbers_cm⁻¹": [3236, 1128, 898], "film's_change": {"furthest_move": "In by 1.19 Å", "move_over_0.5_Å": "1 In", "bonds_broken": "1 In–O"}, "atoms_within_3.5_Å_xyz": "H 0.00 0.00 0.00; O 0.90 0.34 0.24; O -1.60 -0.74 -0.48; Ga 1.72 -0.87 1.53; Ga 2.21 0.45 -1.14; O 1.24 -2.30 0.02; In -1.01 0.25 -2.50; In -0.99 -2.71 -0.38; O 1.16 0.12 -2.70; O -1.24 0.05 2.69; O -0.38 2.37 -1.92; O -2.75 1.39 0.67; Ga -1.66 1.81 2.09; O 1.61 0.60 2.75; Ga -3.38 -0.34 0.03; O 0.88 -2.24 2.45", "formation_energy_eV": {"r²SCAN": 0.55, "HSE06": 0.55, "DD-PBE0": 0.24, "HISS": 0.62, "HSE06, relaxed": 0.41}, "notes": ["Here, in r²SCAN, HSE06 and HISS, the highest filled level lies over the conduction edge or within 0.3 eV of it, so in a larger cell the band may take its electrons.", "The film doesn't go back once this form is undone, but in r²SCAN stays 0.33 eV over where it began, which could hide a gain of its own."]}, {"hydrogen_is": "a hydroxyl", "hydrogen": [{"nearest_O_Å": 0.976, "next_O_Å": 1.86, "between_those_O_Å": 2.83, "nearest_O's_metals": "Ga at 2.20 Å (4 O), In at 2.21 Å (5 O), In at 2.22 Å (6 O)", "Bader_charge_e": 0.61}], "trapped_electrons": {"of_the_highest_filled_level": "Ga with 3 O has 18% (and gains 0.59 e), Ga with 4 O has 18% (and gains 0.62 e)", "closest_of_those_metals": "Ga–Ga at 2.50 Å, against 3.41 in the perfect film"}, "H's_wavenumbers_cm⁻¹": [3505, 988, 844], "film's_change": {"furthest_move": "O by 2.47 Å", "move_over_0.5_Å": "2 O and 1 Ga", "bonds_broken": "2 In–O and 3 Ga–O", "bonds_made": "2 In–O and 1 Ga–O"}, "atoms_within_3.5_Å_xyz": "H 0.00 0.00 0.00; O 0.00 0.38 -0.90; O -0.30 -0.62 1.73; O 2.51 0.24 0.07; O -2.35 1.11 0.37; Ga -2.18 -0.42 1.43; Ga 1.81 1.62 -1.05; In -1.97 1.02 -1.65; Ga 0.60 0.78 2.61; In 0.82 -0.84 -2.57; O 1.45 -2.69 0.50; O -0.43 -2.47 -1.90; O 0.06 2.48 1.99; Ga 0.29 -2.44 2.03; Ga 2.90 -1.60 0.06; O -0.76 0.28 -3.35; Ga 0.75 3.34 0.43", "formation_energy_eV": {"r²SCAN": 0.58, "HSE06": 0.41, "DD-PBE0": -0.04, "HISS": 0.17, "HSE06, relaxed": 0.37}}], "that_level_with_the_lower_of_H⁻_and_a_hydroxyl_beside_two_trapped_electrons_eV": {"r²SCAN": 0.6, "HSE06": 0.43, "DD-PBE0": -0.02, "HISS": 0.24, "HSE06, relaxed": 0.39}, "methods_agree_on_that_one's_sign": false, "notes": ["The defect was undone at 62 minima of charge +1, and gains of up to 0.05 eV were added back at 1 of all 292."], "run_times": ["rough r²SCAN relaxations of a search, in our DFT code, 79 runs (180 to 181 atoms): 9 to 52 s each on one H200.", "rough r²SCAN relaxations of a search, in our DFT code, 3 runs (181 atoms): 17 to 36 s each on one H100.", "r²SCAN single points at the search's sites, with the search for lower states, in our DFT code, 5 runs (181 atoms): 37 to 90 s each on one H200.", "r²SCAN single points at the search's sites, with the search for lower states, in our DFT code (181 atoms): 11 s on one H100.", "r²SCAN relaxation and single point, in our DFT code, 9 runs (180 to 181 atoms): 11 to 15 s each on one H200.", "single points in HSE06, DD-PBE0, HISS, with the search for lower states, in our DFT code, 17 runs (180 to 181 atoms): 36 to 49 s each on one H200.", "HSE06 relaxation and single point, in our DFT code, 8 runs (180 to 181 atoms): 20 to 26 s each on one H200.", "single points in r²SCAN, HSE06, DD-PBE0, HISS, with the search for lower states, in our DFT code (180 atoms): 120 s on one H200.", "single points in HSE06, with the search for lower states, in our DFT code (180 atoms): 35 s on one H200.", "the whole cell's rough r²SCAN force constants, by finite differences, in our DFT code, 14 runs (181 atoms): 130 to 158 s each on one H200.", "HSE06 relaxation and single point, in our DFT code, 4 runs (181 atoms): 23 to 31 s each on one H100.", "r²SCAN saddle search and single point, in our DFT code, 8 runs (181 atoms): 12 to 22 s each on one H200.", "HSE06 saddle search and single point, in our DFT code, 8 runs (181 atoms): 26 to 37 s each on one H200.", "the molecule H₂ in each method, in our DFT code (2 atoms): 52 s on one H200.", "r²SCAN relaxation and single point, in our DFT code, 2 runs (180 to 181 atoms): 15 to 25 s each on one H100.", "single points in HSE06, DD-PBE0, HISS, with the search for lower states, in our DFT code, 4 runs (180 to 181 atoms): 57 to 77 s each on one H100.", "the whole cell's rough r²SCAN force constants, by finite differences, in our DFT code (181 atoms): 158 s on one H100.", "r²SCAN force constants by finite differences, in our DFT code, 7 runs (181 atoms): 10 to 15 s each on one H200.", "r²SCAN force constants by finite differences, in our DFT code, 2 runs (181 atoms): 15 to 17 s each on one H100.", "rough r²SCAN relaxations of a search, in our DFT code, 98 runs (180 to 181 atoms): 145 to 2,078 s each on 4 vCPUs (AMD EPYC, Intel Xeon).", "r²SCAN relaxation and single point, in our DFT code, 5 runs (180 to 181 atoms): 168 to 1,306 s each on 8 vCPUs (AMD EPYC, Intel Xeon).", "r²SCAN force constants by finite differences, in our DFT code, 3 runs (181 atoms): 322 to 369 s each on 8 vCPUs (AMD EPYC).", "single points in HSE06, DD-PBE0, HISS, with the search for lower states, in our DFT code (181 atoms): 1,673 s on 16 vCPUs (AMD EPYC 9755).", "HSE06 relaxation and single point, in our DFT code (181 atoms): 514 s on 16 vCPUs (AMD EPYC 9R45)."]}